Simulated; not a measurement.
{"formula": "CsLiCd3O4", "space_group": "Cm", "property": "refractive index and optical absorption", "method": {"name": "r²SCAN by independent particles, moved to HSE06's gap, without excitons, local fields, phonons or spin–orbit coupling", "program": "dft", "known_error": "In our tests on 54 crystals with direct gaps over 1.2 eV, it missed the refractive index measured below the gap by 3% on average, while Abbe numbers were about a quarter too high, and absorption near the edge was often only half the measured."}, "notes": ["The onsets share the error of HSE06's gap. In our tests on 31 oxides and halides of Zn, Cd, Ga, In, Ge, Sn or Sb, HSE06's gap was nearly always narrower than the measured one, by 0.55 eV on average.", "The remaining notes are on the crystal's structure and ground state.", "The gap of an oxide of Zn, Cd, In or tetravalent Sn in r²SCAN is often half the real one."], "values": {"refractive_index_at_long_wavelengths": 2.04, "electronic_permittivity": 4.14, "refractive_index_at_589_nm": 2.19, "refractive_index_at_589_nm_by_polarisation": {"at 14° from c": 2.16, "along b": 2.19, "at 29° from a": 2.23}, "birefringence_at_long_wavelengths": 0.022, "birefringence_at_589_nm": 0.064, "abbe_number": null, "onset_of_direct_absorption_at_1_per_μm_eV": 2.31, "onset_above_band_gap_eV": 0.03, "onset_of_direct_absorption_at_10_per_μm_eV": 3.1, "direct_absorption_at_589_nm_per_μm": 0, "efficiency_of_an_ideal_solar_cell_0.5_μm_thick_by_direct_absorption_percent": 16.0}, "structure": {"cell": {"a": 12.158, "b": 3.786, "c": 8.543, "beta": 132.99}, "sites": [["Cs", "2a", 0, 0, 0], ["Li", "2a", 0.1999, 0, 0.5975], ["Cd", "2a", 0.3796, 0, 0.2205], ["Cd", "2a", 0.6295, 0, 0.779], ["Cd", "2a", 0.7969, 0, 0.4592], ["O", "2a", 0.2503, 0, 0.868], ["O", "2a", 0.3953, 0, 0.636], ["O", "2a", 0.6215, 0, 0.4775], ["O", "2a", 0.7636, 0, 0.1758]], "relaxed_in": "r²SCAN", "starting_structure": "a calculated one, made by putting other elements into a structure from the Materials Project or the Crystallography Open Database and relaxing it with the learned potential PET-OMat"}, "ground_state": {"method": "r²SCAN", "program": "dft", "energy_above_hull_meV_per_atom": 15, "magnetic_order": "none"}, "notes_on_the_results": {"notes": ["Every transition is moved up by 0.85 eV, which makes the least direct gap 2.28 eV, as in HSE06. That is also its band gap.", "The transition across r²SCAN's least direct gap, at Γ, is allowed: its Kane energy 2|p|²/m is 1.23 eV, as a mean over polarisations. Another strong transition lies only 0.04 eV higher, and isn't counted.", "Some polarisation reaches 1 per μm at 2.28 eV, and at 2.49 eV all of them do, a spread of 0.21 eV. The first polarisation lies at 31° from a and the last at 14° from c, 89° apart.", "Up to 9 eV, the mean ε₂, smoothed by 0.1 eV, has a peak of 2.7 at 6.4 eV.", "The mean index rises by 0.1686 from 656 to 486 nm, for an Abbe number of 7.1, which doesn't count, since the crystal absorbs at or near those wavelengths.", "Sunlight (AM1.5G) offers 9.3 mA/cm² above the band gap of 2.28 eV, of which a film 500 nm thick on a mirror, with no reflection at its front, absorbs 8.8. With only the radiative loss of a perfect absorber with that gap, a film's efficiency would be 16.0%."]}, "run_times": {"this_property": ["HSE06 single point with band energies (9 atoms, 135 k-points, bands at 6 k-points): 21 s on 16 vCPUs (AMD EPYC).", "r²SCAN single point with independent-particle optics (9 atoms, 144 k-points, 79 bands, k·p interpolation between the k-points): 74 s on 4 vCPUs (Intel Xeon).", "r²SCAN single point with independent-particle optics (9 atoms, 144 k-points, 1 k-point for the optics, 13 empty bands): 35 s on 4 vCPUs (Intel Xeon).", "Together these used 13 vCPU-minutes."]}}